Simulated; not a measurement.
{"formula": "Tl2UTe3", "space_group": "C2/m", "property": "Bader charges", "method": {"name": "r²SCAN+rVV10, with Bader's analysis of the density", "program": "our DFT code", "known_error": "In our tests on over 100 crystals, our DFT code's and VASP's mean charges of an element differed by 0.01 e in the median, and by about 0.3 e at most, in perchlorates, where our DFT code's match a calculation with all the electrons."}, "notes": ["Sites are numbered by element in the order of the structure's list, and are given only where an element's atoms differ by 0.05 e or more.", "A Bader charge is not an oxidation state: in a salt it's usually smaller, and in an alloy it also counts how the atoms share the space.", "Our own script averages the atoms' charges, and gives any maximum of the density on a bond between two like atoms of a non-metal or metalloid to those atoms.", "Electrons between the atoms, as in an electride, count as an atom's unless the density has a maximum there.", "The values leave out spin–orbit coupling.", "The remaining notes are on the crystal's structure and ground state.", "A partly filled 5f shell has several states in r²SCAN, and a calculation can end in one that is up to 0.1 eV per atom above the lowest, with another gap and another ranking of the magnetic orders. In our tests, r²SCAN's volumes for metals with moments on uranium ran from 4% too small to 7% too large.", "DFT can miss strong correlation in the 5f bands of uranium, so the real states at the Fermi level may be quite different.", "The ground state's band edges weren't searched for again with spin–orbit coupling, so its gap with that may be too wide. The ground state's two gaps alone don't show whether spin–orbit coupling has inverted the bands.", "r²SCAN+rVV10 can give a metal moments that are too large, or that the real one lacks, and can choose the wrong order."], "caution": "The crystal's structure or ground state is in some doubt; see the notes after the results.", "structure": {"cell": {"a": 7.949, "b": 13.481, "c": 8.364, "beta": 107.54}, "sites": [["Tl", "2a", 0, 0, 0], ["Tl", "2d", 0, 0.5, 0.5], ["Tl", "4g", 0, 0.3474, 0], ["U", "4h", 0, 0.1697, 0.5], ["Te", "4i", 0.2075, 0, 0.7107], ["Te", "8j", 0.2404, 0.182, 0.2719]], "relaxed_in": "r²SCAN+rVV10", "starting_structure": "a calculated one from the Alexandria database"}, "values": {"mean_charges_e": {"Tl": 0.46, "U": 1.73, "Te": -0.88}, "charges_of_unlike_sites_e": {"Tl1": 0.48, "Tl2": 0.41, "Tl3": 0.48}, "mean_basin_volumes_Å3": {"Tl": 32.1, "U": 23.5, "Te": 42.0}}, "ground_state": {"method": "r²SCAN+rVV10", "program": "our DFT code", "energy_above_hull_meV_per_atom": 0, "magnetic_order": "antiferromagnetic", "kind_of_order_is_decided_in_this_method": false}, "notes_on_the_results": {"notes": ["The remaining notes are on the crystal's structure and ground state.", "The ground state's moments on uranium are the spins alone, without the orbital moments that spin–orbit coupling brings. The real moments on uranium, and their order, may be quite different, and in many such metals they vanish.", "The magnetic order is undecided, since the lowest states are too close to rank with confidence.", "The ground state's bands, in r²SCAN+rVV10, touch or overlap only slightly, and that functional can close a real gap."]}, "run_times": {"this_property": ["Our DFT code, r²SCAN+rVV10 single point with Bader charges (24 atoms, 120 k-points, spin-polarised): 15 min on 16 vCPUs (Intel Xeon)."]}}